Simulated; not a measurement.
{"formula": "C11H16N2O3", "space_group": "P-1", "property": "orbital make-up of the electronic states", "method": {"name": "r²SCAN+rVV10, with Löwdin's projections of the states", "program": "our DFT code", "known_error": "In our tests on 61 crystals, our DFT code and VASP agreed within 0.05 eV on a centre and 1 point on a share nine times in ten, but another choice of orbitals often changes a share by 10 to 60% of itself, and typically moves a centre by 0.1 eV, or by 0.3 for an early metal's d and 0.7 for a metal's p."}, "notes": ["Our DFT code projects the states on free atoms' orbitals, made orthogonal by Löwdin's method, and our own script averages over energy, so counts and shares are approximate.", "A shell's centre is the mean energy of the middle 80% of its filled states, over all its element's atoms, and its marks are the means around their 10% and 90% points. Its count includes its share of the bonds, so a formally empty shell has one too.", "Energies are from the valence-band top, and states are counted down to −12 eV. A shell may have gaps between its marks, so its centre is a mean and needn't be a level. Weight in a distant band can pull a mark far out, and the centre too.", "The shares of the highest filled and the lowest empty state are means over any states that are degenerate with them. Those within 0.3 eV can differ, since a flatter band nearby can outweigh that state.", "The rest of the states lies in shells that aren't named, such as most elements' outer s, or in no orbital, as between the atoms.", "The remaining notes are on the crystal's structure and ground state.", "In a crystal of molecules, the gap in r²SCAN+rVV10 was typically 35 to 45% narrower than by G₀W₀ in our tests."], "caution": "Some of these results are doubtful; see the notes after them.", "structure": {"cell": {"a": 8.121, "b": 8.699, "c": 9.174, "alpha": 63.9, "beta": 66.31, "gamma": 67.1}, "sites": [["C", "2i", 0.052, 0.1279, 0.1754], ["C", "2i", 0.0558, 0.1975, 0.0072], ["C", "2i", 0.1059, 0.7818, 0.0445], ["C", "2i", 0.2045, 0.1088, 0.2298], ["C", "2i", 0.1984, 0.6077, 0.475], ["C", "2i", 0.202, 0.5235, 0.6578], ["C", "2i", 0.2513, 0.6071, 0.0386], ["C", "2i", 0.359, 0.1655, 0.0969], ["C", "2i", 0.3573, 0.2367, 0.9319], ["C", "2i", 0.3544, 0.3375, 0.4273], ["C", "2i", 0.3615, 0.2405, 0.6092], ["H", "2i", 0.0584, 0.7905, 0.1705], ["H", "2i", 0.0708, 0.6057, 0.4618], ["H", "2i", 0.0929, 0.9688, 0.5927], ["H", "2i", 0.0769, 0.5882, 0.7365], ["H", "2i", 0.1677, 0.8918, 0.9554], ["H", "2i", 0.1949, 0.4943, 0.129], ["H", "2i", 0.2045, 0.7451, 0.4276], ["H", "2i", 0.2306, 0.3305, 0.412], ["H", "2i", 0.2965, 0.5973, 0.913], ["H", "2i", 0.3246, 0.5393, 0.667], ["H", "2i", 0.346, 0.1071, 0.65], ["H", "2i", 0.3722, 0.5958, 0.0703], ["H", "2i", 0.4699, 0.2873, 0.8296], ["H", "2i", 0.4787, 0.1551, 0.1286], ["H", "2i", 0.4777, 0.2754, 0.3453], ["H", "2i", 0.4972, 0.2295, 0.6172], ["O", "2i", 0.1012, 0.9214, 0.7103], ["O", "2i", 0.1979, 0.0475, 0.3846], ["O", "2i", 0.356, 0.5177, 0.3732], ["N", "2i", 0.2094, 0.2525, 0.888], ["N", "2i", 0.2056, 0.3357, 0.7164]], "relaxed_in": "r²SCAN+rVV10", "starting_structure": "a measured one from the Crystallography Open Database"}, "values": {"filled_shells": {"C 2p": {"electrons_per_atom": 2.7, "centre_eV": -5.67, "lower_mark_eV": -9.4, "upper_mark_eV": -2.2}, "H 1s": {"electrons_per_atom": 0.7, "centre_eV": -5.77, "lower_mark_eV": -10.1, "upper_mark_eV": -2.9}, "O 2p": {"electrons_per_atom": 4.5, "centre_eV": -4.06, "lower_mark_eV": -8.3, "upper_mark_eV": -0.8}, "N 2p": {"electrons_per_atom": 2.9, "centre_eV": -5.36, "lower_mark_eV": -10.3, "upper_mark_eV": -1.0}}, "shares_within_0.3_eV_of_the_valence_band_top_percent": {"C 2p": 45, "O 2p": 42, "N 2p": 10, "H 1s": 1, "the rest": 2}, "shares_within_0.3_eV_of_the_conduction_band_bottom_percent": {"C 2p": 63, "N 2p": 17, "O 2p": 12, "H 1s": 2, "the rest": 6}, "shares_of_the_highest_filled_state_percent": {"C 2p": 44, "O 2p": 42, "N 2p": 10, "H 1s": 1, "the rest": 2}, "shares_of_the_lowest_empty_state_percent": {"C 2p": 63, "N 2p": 18, "O 2p": 12, "H 1s": 1, "the rest": 6}}, "ground_state": {"method": "r²SCAN+rVV10", "program": "our DFT code", "energy_above_hull_meV_per_atom": 216, "magnetic_order": "none"}, "notes_on_the_results": {"notes": ["What a shell has below the lowest energy that is counted, as in the 2s bands of N, O and F, is left out, so its count can be short. That limit may run through a band here, so the marks and centres of H 1s and N 2p may depend on it.", "The remaining notes are on the crystal's structure and ground state.", "Its volume ends 5% smaller than in the measured structure from which it began. The calculation leaves out thermal and zero-point expansion."]}, "run_times": {"this_property": ["Our DFT code, r²SCAN+rVV10 single point with density of states (64 atoms, 4×4×4 k-mesh, 448-point k-mesh for the density of states): 4.0 min on 16 vCPUs (Intel Xeon)."]}}